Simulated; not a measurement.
{"formula": "IrSbSe", "space_group": "Pca2_1", "property": "band gap under pressure", "method": {"name": "r²SCAN, from cells of slightly less and more volume with the shape and atoms relaxed, at 0 K", "program": "dft", "known_error": "In our tests of r²SCAN on nine mostly stiff crystals without moments, the gap's dE/d ln V was on average 1.0 eV from the measured one and its dE/dP 7 meV per GPa, though a soft crystal's error per GPa can be many times that."}, "notes": ["The slopes leave out spin–orbit coupling, which can change them."], "caution": "Some of these results are doubtful; see the notes after them.", "values": {"gap_slope_with_pressure_meV_per_GPa": -7.5, "gap_slope_with_log_volume_eV": 1.07, "least_direct_gap_slope_with_log_volume_eV": 0.26, "hydrostatic_bulk_modulus_GPa": 143}, "structure": {"cell": {"a": 6.232, "b": 6.229, "c": 6.227}, "sites": [["Ir", "4a", 0.0024, 0.2448, 0], ["Sb", "4a", 0.1227, 0.6282, 0.1224], ["Se", "4a", 0.1212, 0.1269, 0.3791]], "relaxed_in": "r²SCAN", "starting_structure": "a calculated one from the Alexandria database"}, "ground_state": {"method": "r²SCAN", "program": "dft", "energy_above_hull_meV_per_atom": 0, "band_gap_eV": 1.12, "band_gap_with_spin_orbit_eV": 1.11, "magnetic_order": "none"}, "notes_on_the_results": {"notes": ["With 2% less and more volume (steps of 0.02 in ln V), and the shape and atoms relaxed, the pressure changes by +3.00 and −2.70 GPa, which is a bulk modulus of 143 GPa. Each 1% of volume changes a by 0.34%, b by 0.33% and c by 0.34%.", "The r²SCAN gap changes by −24 meV when squeezed and by +18 meV when stretched, so dE/d ln V is 1.07 eV and dE/dP is −7.5 meV per GPa.", "The least direct gap changes by −8 meV when squeezed and by +3 meV when stretched, so its dE/d ln V is 0.26 eV and its dE/dP is −1.9 meV per GPa. The two sides differ, so that slope is rough.", "A slope of under 1 eV in the volume is within the method's error, so even its sign is unsure.", "The remaining notes are on the crystal's structure and ground state.", "Without spin–orbit coupling, a narrow gap in r²SCAN of a compound of Sb, Te, Hg or Tl can be too wide as well as too narrow."]}, "run_times": {"this_property": ["r²SCAN relaxation in a fixed cell, 6 runs (12 atoms, 150 k-points): from 7 s (1 step) to 20 s (3 steps) on 16 vCPUs, summing to 74 s.", "r²SCAN single point with band energies, 3 runs (12 atoms, 36 k-points, bands at 45 k-points): 16 to 17 s each on 4 vCPUs (AMD EPYC), summing to 49 s.", "Together these used 23 vCPU-minutes."]}}